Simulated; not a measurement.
{"formula": "Rb3Ca2F7", "space_group": "I4/mmm", "property": "Bader charges", "method": {"name": "r²SCAN, with Bader's analysis of the density", "program": "our DFT code", "known_error": "In our tests on over 100 crystals, our DFT code's and VASP's mean charges of an element differed by 0.01 e in the median, and by about 0.3 e at most, in perchlorates, where our DFT code's match a calculation with all the electrons."}, "notes": ["A Bader charge is not an oxidation state: in a salt it's usually smaller, and in an alloy it also counts how the atoms share the space.", "Our own script averages the atoms' charges, and gives any maximum of the density on a bond between two like atoms of a non-metal or metalloid to those atoms.", "The remaining notes are on the crystal's structure and ground state.", "The gap of a halide in r²SCAN is typically 25 to 35% too narrow, by our tests."], "values": {"mean_charges_e": {"Rb": 0.9, "Ca": 1.65, "F": -0.86}, "mean_basin_volumes_Å3": {"Rb": 26.6, "Ca": 11.2, "F": 17.2}}, "structure": {"cell": {"a": 4.437, "c": 22.869}, "sites": [["Rb", "2a", 0, 0, 0], ["Rb", "4e", 0, 0, 0.186], ["Ca", "4e", 0, 0, 0.4021], ["F", "2b", 0, 0, 0.5], ["F", "4e", 0, 0, 0.3048], ["F", "8g", 0, 0.5, 0.0963]], "relaxed_in": "r²SCAN", "starting_structure": "a calculated one, made by putting other elements into a structure from the Materials Project or the Crystallography Open Database and relaxing it with the learned potential PET-OMat"}, "ground_state": {"method": "r²SCAN", "program": "our DFT code", "energy_above_hull_meV_per_atom": 4, "magnetic_order": "none"}, "run_times": {"this_property": ["Our DFT code, r²SCAN single point with Bader charges (12 atoms, 243 k-points): 17 s on 4 vCPUs (Intel Xeon)."]}}